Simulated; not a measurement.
{"formula": "HfZr12In3", "space_group": "P4/mmm", "property": "optical response and colour of a metal", "method": {"name": "r²SCAN", "program": "dft", "known_error": "In our tests on 21 metals, its reflectance near 633 nm missed the measured one by 4 percentage points in the median, but by 19 to 28 in copper, TiN and AuAl₂, and in an earlier test by 38 in VN."}, "notes": ["The spectrum is that of independent particles, without local fields or spin–orbit coupling. The free electrons' damping isn't calculated, but taken as 0.1 eV. The transitions between bands are smeared by 0.1 eV, and their lifetimes, which would smooth peaks and dips, are left out.", "A reflectance is a flat surface's at normal incidence, and the colour is that of its mirror reflection in daylight. They and ε are means over polarisations. The film is free-standing and has that mean ε, and the sunlight is AM1.5G. The sphere is far smaller than the wavelength, and a value for a range is a mean over photon energy.", "The lowest plasmon is taken as the first energy at which ε₁ rises through zero with an ε₂ under 2, or under 5 if that zero is sharp. The strongest peak of energy loss can lie far higher. Over 8 eV ε₁ often grazes zero, so the plasmon can be many eV wide, and another zero could have counted. Its energy hasn't been tested against measurement."], "values": {"unscreened_plasma_energy_of_free_electrons_eV": 2.79, "least_unscreened_plasma_energy_over_polarisations_eV": 2.43, "polarisation_of_plasmon_and_onset": "across c", "lowest_plasmon_eV": 15.9, "interband_onset_eV": null, "reflectance_percent": {"450 nm": 54, "550 nm": 57, "633 nm": 59, "650 nm": 59}, "permittivity_at_633_nm": {"ε1": -4.1, "ε2": 22}, "interband_ε2": {"0.5 eV": 85, "0.75 eV": 69, "1 eV": 50, "1.25 eV": 42, "1.5 eV": 30, "2 eV": 22, "3 eV": 14, "5 eV": 6.9}, "plasmonic_quality_−ε1/ε2_at_633_nm": 0.19, "colour_CIELAB": {"L*": 80, "a*": 1, "b*": 3, "C*": 3}, "sunlight_absorbed_by_an_opaque_piece_percent": 38, "daylight_through_a_10_nm_film_percent": 22, "width_of_hyperbolic_range_eV": 0.0, "absorption_of_a_small_sphere_in_water_um2_per_um3": {"400 to 700 nm": 15, "700 to 1350 nm": 4.3}, "mean_interband_ε2_from_800_to_2500_nm": 54}, "structure": {"cell": {"a": 4.482, "c": 17.985}, "sites": [["Hf", "1a", 0, 0, 0], ["Zr", "1c", 0.5, 0.5, 0], ["Zr", "1d", 0.5, 0.5, 0.5], ["Zr", "2h", 0.5, 0.5, 0.2546], ["Zr", "4i", 0, 0.5, 0.1255], ["Zr", "4i", 0, 0.5, 0.3765], ["In", "1b", 0, 0, 0.5], ["In", "2g", 0, 0, 0.2517]], "relaxed_in": "r²SCAN", "starting_structure": "a calculated one from the Alexandria database"}, "ground_state": {"method": "r²SCAN", "program": "dft", "energy_above_hull_meV_per_atom": 24, "magnetic_order": "none"}, "notes_on_the_results": {"notes": ["The free electrons' plasma energy is 2.79 eV (3.0 across c and 2.4 along c). The plasmon is given for light polarised across c, where the crystal conducts best. That polarisation's ε₁ first rises through zero at 0.43 eV, but with an ε₂ of 98 that is too damped to count as a plasmon. The lowest zero that is sharp, or has little loss, is the plasmon at 15.90 eV.", "Up to 8 eV, the mean ε₂ of the transitions between bands has a local peak of 7.2 at 6.7 eV. For light polarised across c, the ε₂ of the transitions between bands is already over 1 at 0.3 eV, the lowest energy that is looked at, so no onset is given. A clear window, in which it stays under 1 just above the plasmon, is looked for only where the plasmon lies under 5 eV.", "The absorption of a small sphere of it in water has no strong, clear peak between 0.5 and 5 eV, but rises to 72 μm² per μm³ by 5 eV. The sphere's plasmon needs ε₁ near −3.5 and a small ε₂.", "From 0.43 eV to 0.66 eV, ε₁ is negative for one polarisation and positive for another. But to count as hyperbolic it has to be larger in size than ε₂ in both, and no such range is 0.05 eV wide. Within that stretch it comes nearest at 0.49 eV, where ε is 4.0 + 94i across c and −12 + 89i along c."]}, "run_times": {"this_property": ["r²SCAN single point with independent-particle optics (16 atoms, 196 k-points, 98-point k-mesh for the optics, 274 bands, k·p interpolation between the k-points): 3.6 min on 4 vCPUs (AMD EPYC)."]}}